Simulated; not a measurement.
{"formula": "C10H15Cl", "space_group": "P-1", "property": "band gap", "method": {"name": "HSE06, without phonons or spin–orbit coupling, but for the values that name the coupling", "program": "dft", "known_error": "In our tests on crystals of molecules or rare-gas atoms, HSE06's gap was 2 to 4.6 eV narrower than our G₀W₀'s and 3.8 narrower than one measured band gap, though 0.3 above one edge of absorption."}, "notes": ["Coordinates of k are in the reciprocal axes of the conventional cell."], "values": {"band_gap_eV": 6.65, "gap_type": "indirect", "valence_top_at": "zone-boundary point k = (0.5, 0, −0.5)", "conduction_bottom_at": "Γ", "least_direct_gap_eV": 6.81, "least_direct_gap_at": "zone-boundary point k = (0.5, 0, −0.5)", "band_gap_with_spin_orbit_eV": 6.65}, "structure": {"cell": {"a": 6.336, "b": 6.672, "c": 10.753, "alpha": 90.53, "beta": 91.86, "gamma": 115.23}, "sites": [["C", "2i", 0.005, 0.1077, 0.3374], ["C", "2i", 0.0037, 0.0823, 0.1962], ["C", "2i", 0.0627, 0.5024, 0.316], ["C", "2i", 0.0853, 0.7626, 0.8674], ["C", "2i", 0.0687, 0.4781, 0.1744], ["C", "2i", 0.1517, 0.3472, 0.38], ["C", "2i", 0.2576, 0.1457, 0.1606], ["C", "2i", 0.3205, 0.5407, 0.1379], ["C", "2i", 0.4035, 0.4068, 0.3434], ["C", "2i", 0.4113, 0.3863, 0.2018], ["H", "2i", 0.0028, 0.5879, 0.1292], ["H", "2i", 0.0807, 0.7807, 0.9684], ["H", "2i", 0.0677, -0.0028, 0.3835], ["H", "2i", 0.1067, 0.0906, 0.8317], ["H", "2i", 0.1152, 0.5362, 0.6569], ["H", "2i", 0.1459, 0.3607, 0.4811], ["H", "2i", 0.1738, 0.6735, 0.3469], ["H", "2i", 0.2674, 0.8097, 0.8454], ["H", "2i", 0.2622, 0.1254, 0.0596], ["H", "2i", 0.3276, 0.5268, 0.0366], ["H", "2i", 0.3232, 0.0345, 0.2045], ["H", "2i", 0.4084, 0.5683, 0.8237], ["H", "2i", 0.4319, 0.7134, 0.1659], ["H", "2i", 0.4851, 0.4239, 0.6241], ["H", "2i", 0.4681, 0.2966, 0.3889], ["Cl", "2i", 0.2931, 0.9842, 0.609]], "relaxed_in": "r²SCAN+rVV10", "starting_structure": "a measured one from the Crystallography Open Database"}, "ground_state": {"method": "r²SCAN+rVV10", "program": "dft", "energy_above_hull_meV_per_atom": 52, "band_gap_eV": 5.56, "magnetic_order": "none"}, "notes_on_the_results": {"notes": ["Spin–orbit coupling doesn't change the gap in r²SCAN on this structure, and so is taken not to change HSE06's."]}, "run_times": {"this_property": ["HSE06 single point with band energies (52 atoms, 18 k-points, bands at 7 k-points): 20 s on 16 vCPUs (Intel Xeon).", "r²SCAN single point, 2 runs (52 atoms): 8 s (32 k-points) and 13 s (108 k-points) on 16 vCPUs (Intel Xeon).", "r²SCAN single point with band energies, 3 runs (52 atoms, 32 k-points): from 8 s (bands at 15 k-points) to 18 s (bands at 87 k-points) on 16 vCPUs (Intel Xeon), summing to 39 s.", "r²SCAN+SOC single point with band energies (52 atoms, 32 k-points, with a search for the band edges over many further k-points): 31 s on 16 vCPUs (Intel Xeon).", "Together these used 30 vCPU-minutes.", "Of these, the runs added for a study of the band edges with spin–orbit coupling (methods run: r²SCAN, r²SCAN+SOC) used 24 vCPU-minutes.", "A calculation may also rest on runs that weren't added for it."]}}